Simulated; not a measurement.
{"series": "The ions of MCp(PH3), in the gas", "what_changes": "the central atom, M", "about": "These values are gathered from the members' own records, and the series may have further members that aren't given here. A pair of members is compared in the methods that have both. The methods disagree on it if two put it in opposite orders, each by more than any stated margin, and it's otherwise too close to tell if one is within that margin. Signs are counted likewise. A percentage is null where the mean size is within the margin. Agreement between methods doesn't show that they're right.", "quantities": [{"quantity": "the vertical ionisation energy, in eV", "methods_and_checks": ["Single points in PySCF, in a triple-zeta basis with diffuse functions (quadruple zeta for CCSD(T)), on ωB97X-D3(BJ) structures, with a shared spin–orbit shift and, unless the value is vertical, zero-point energy. A member may never have been made. The check that follows covers only the members that are marked as within it. On 24 measured vertical ionisation energies of transition metals' compounds (d⁰ and d¹⁰ halides and oxides, metallocenes and two carbonyls), ωB97M-V is off by a mean of 0.22 eV (2.3%), which passes the limit of 5% that was set beforehand, as do its trends."], "members": [{"member": "CoCp(PH3)", "ωB97M-V": 6.51, "PBE0-D3(BJ)": 6.43, "r²SCAN-D4": 6.61, "B2GP-PLYP-D3(BJ)": 6.98, "CCSD(T)": 6.63}, {"member": "RhCp(PH3)", "note": "The singlet of RhCp(PH3) lies too close to its triplet to be sure of its spin.", "ωB97M-V": 6.4, "PBE0-D3(BJ)": 6.4, "r²SCAN-D4": 6.42, "B2GP-PLYP-D3(BJ)": 6.35, "CCSD(T)": 6.4}, {"member": "IrCp(PH3)", "ωB97M-V": 6.38, "PBE0-D3(BJ)": 6.39, "r²SCAN-D4": 6.48, "B2GP-PLYP-D3(BJ)": 6.35, "CCSD(T)": 6.42}, {"member": "CuCp(PH3)", "ωB97M-V": 7.4, "PBE0-D3(BJ)": 7.31, "r²SCAN-D4": 7.27, "B2GP-PLYP-D3(BJ)": 7.47, "CCSD(T)": 7.5}], "agreement": {"margin": 0.05, "all methods": {"on_each_member's_sign": {"agree": 4, "disagree": 0}, "on_each_pair's_order": {"agree": 3, "disagree": 0, "too_close_to_tell": 3}}, "PBE0-D3(BJ) against ωB97M-V": {"on_each_member's_sign": {"agree": 4, "disagree": 0}, "on_each_pair's_order": {"agree": 3, "disagree": 0, "too_close_to_tell": 3}, "mean_difference": -0.04, "mean_absolute_difference_as_percent_of_the_mean_size": 0.7, "mean_absolute_difference_in_changes_between_members_as_percent_of_their_mean_size": 12.0}, "r²SCAN-D4 against ωB97M-V": {"on_each_member's_sign": {"agree": 4, "disagree": 0}, "on_each_pair's_order": {"agree": 5, "disagree": 0, "too_close_to_tell": 1}, "mean_difference": 0.0225, "mean_absolute_difference_as_percent_of_the_mean_size": 1.3, "mean_absolute_difference_in_changes_between_members_as_percent_of_their_mean_size": 24.3}, "B2GP-PLYP-D3(BJ) against ωB97M-V": {"on_each_member's_sign": {"agree": 4, "disagree": 0}, "on_each_pair's_order": {"agree": 5, "disagree": 0, "too_close_to_tell": 1}, "mean_difference": 0.115, "mean_absolute_difference_as_percent_of_the_mean_size": 2.3, "mean_absolute_difference_in_changes_between_members_as_percent_of_their_mean_size": 52.4}, "CCSD(T) against ωB97M-V": {"on_each_member's_sign": {"agree": 4, "disagree": 0}, "on_each_pair's_order": {"agree": 5, "disagree": 0, "too_close_to_tell": 1}, "mean_difference": 0.065, "mean_absolute_difference_as_percent_of_the_mean_size": 1.0, "mean_absolute_difference_in_changes_between_members_as_percent_of_their_mean_size": 13.2}}}, {"quantity": "the adiabatic ionisation energy, in eV", "methods_and_checks": ["Single points in PySCF, in a triple-zeta basis with diffuse functions (quadruple zeta for CCSD(T)), on ωB97X-D3(BJ) structures, with a shared spin–orbit shift and, unless the value is vertical, zero-point energy. A member may never have been made. Each ion has the lowest form that any start reached. Other isomers weren't searched for, and may lie lower. The check that follows covers only the members that are marked as within it. On 23 measured adiabatic ionisation energies of transition metals' compounds (small oxides, carbonyls, Cp compounds and three monofluorides), ωB97M-V is off by a mean of 0.22 eV (2.9%), which passes the limit of 5% that was set beforehand, as do its trends."], "members": [{"member": "CoCp(PH3)", "ωB97M-V": 6.31, "PBE0-D3(BJ)": 6.26, "r²SCAN-D4": 6.5, "B2GP-PLYP-D3(BJ)": 6.78, "CCSD(T)": 6.46}, {"member": "RhCp(PH3)", "note": "The singlet of RhCp(PH3) lies too close to its triplet to be sure of its spin.", "ωB97M-V": 6.11, "PBE0-D3(BJ)": 6.11, "r²SCAN-D4": 6.17, "B2GP-PLYP-D3(BJ)": 5.99, "CCSD(T)": 6.11}, {"member": "IrCp(PH3)", "ωB97M-V": 6.16, "PBE0-D3(BJ)": 6.16, "r²SCAN-D4": 6.29, "B2GP-PLYP-D3(BJ)": 6.12, "CCSD(T)": 6.21}, {"member": "CuCp(PH3)", "ωB97M-V": 7.18, "PBE0-D3(BJ)": 7.13, "r²SCAN-D4": 7.14, "B2GP-PLYP-D3(BJ)": 7.31, "CCSD(T)": 7.31}], "agreement": {"margin": 0.05, "all methods": {"on_each_member's_sign": {"agree": 4, "disagree": 0}, "on_each_pair's_order": {"agree": 5, "disagree": 0, "too_close_to_tell": 1}}, "PBE0-D3(BJ) against ωB97M-V": {"on_each_member's_sign": {"agree": 4, "disagree": 0}, "on_each_pair's_order": {"agree": 5, "disagree": 0, "too_close_to_tell": 1}, "mean_difference": -0.025, "mean_absolute_difference_as_percent_of_the_mean_size": 0.4, "mean_absolute_difference_in_changes_between_members_as_percent_of_their_mean_size": 6.0}, "r²SCAN-D4 against ωB97M-V": {"on_each_member's_sign": {"agree": 4, "disagree": 0}, "on_each_pair's_order": {"agree": 5, "disagree": 0, "too_close_to_tell": 1}, "mean_difference": 0.085, "mean_absolute_difference_as_percent_of_the_mean_size": 1.6, "mean_absolute_difference_in_changes_between_members_as_percent_of_their_mean_size": 22.6}, "B2GP-PLYP-D3(BJ) against ωB97M-V": {"on_each_member's_sign": {"agree": 4, "disagree": 0}, "on_each_pair's_order": {"agree": 5, "disagree": 0, "too_close_to_tell": 1}, "mean_difference": 0.11, "mean_absolute_difference_as_percent_of_the_mean_size": 3.0, "mean_absolute_difference_in_changes_between_members_as_percent_of_their_mean_size": 57.7}, "CCSD(T) against ωB97M-V": {"on_each_member's_sign": {"agree": 4, "disagree": 0}, "on_each_pair's_order": {"agree": 5, "disagree": 0, "too_close_to_tell": 1}, "mean_difference": 0.0825, "mean_absolute_difference_as_percent_of_the_mean_size": 1.3, "mean_absolute_difference_in_changes_between_members_as_percent_of_their_mean_size": 15.8}}}, {"quantity": "the adiabatic electron affinity, in eV", "methods_and_checks": ["Single points in PySCF, in a triple-zeta basis with diffuse functions (quadruple zeta for CCSD(T)), on ωB97X-D3(BJ) structures, with a shared spin–orbit shift and, unless the value is vertical, zero-point energy. A member may never have been made. Each ion has the lowest form that any start reached. Other isomers weren't searched for, and may lie lower. The check that follows covers only the members that are marked as within it. On 36 measured adiabatic electron affinities of transition metals' compounds (mostly oxides and carbonyls, with only two halides), ωB97M-V is off by a mean of 0.20 eV (9.8%), which passes the limit of 12% that was set beforehand, as do its trends."], "members": [{"member": "CoCp(PH3)", "note": "In the reference determinant of CCSD(T), CoCp(PH3)⁻ is a mixture of spins (⟨S²⟩ is 1.72, against 0.75 for a pure doublet), which makes CCSD(T) and B2GP-PLYP-D3(BJ) less sure. In B2GP-PLYP-D3(BJ), CoCp(PH3)⁻ slid away from the electronic state that it started in.", "ωB97M-V": 0.01, "PBE0-D3(BJ)": 0.0, "r²SCAN-D4": 0.36, "B2GP-PLYP-D3(BJ)": -0.49, "CCSD(T)": -0.17}, {"member": "RhCp(PH3)", "note": "The singlet of RhCp(PH3) lies too close to its triplet to be sure of its spin.", "ωB97M-V": 0.92, "PBE0-D3(BJ)": 0.88, "r²SCAN-D4": 0.99, "B2GP-PLYP-D3(BJ)": 1.19, "CCSD(T)": 1.06}, {"member": "IrCp(PH3)", "ωB97M-V": 0.86, "PBE0-D3(BJ)": 0.86, "r²SCAN-D4": 0.93, "B2GP-PLYP-D3(BJ)": 1.09, "CCSD(T)": 1.03}, {"member": "CuCp(PH3)", "note": "No form of CuCp(PH3)⁻ was found that holds its electron and lies less than 1 eV above CuCp(PH3), in ωB97X-D3(BJ) and without zero-point energy."}], "agreement": {"margin": 0.05, "all methods": {"on_each_member's_sign": {"agree": 2, "disagree": 1}, "on_each_pair's_order": {"agree": 2, "disagree": 0, "too_close_to_tell": 1}}, "PBE0-D3(BJ) against ωB97M-V": {"on_each_member's_sign": {"agree": 2, "disagree": 0, "too_close_to_tell": 1}, "on_each_pair's_order": {"agree": 2, "disagree": 0, "too_close_to_tell": 1}, "mean_difference": -0.0167, "mean_absolute_difference_as_percent_of_the_mean_size": 2.8, "mean_absolute_difference_in_changes_between_members_as_percent_of_their_mean_size": 4.4}, "r²SCAN-D4 against ωB97M-V": {"on_each_member's_sign": {"agree": 2, "disagree": 0, "too_close_to_tell": 1}, "on_each_pair's_order": {"agree": 3, "disagree": 0}, "mean_difference": 0.163, "mean_absolute_difference_as_percent_of_the_mean_size": 27.4, "mean_absolute_difference_in_changes_between_members_as_percent_of_their_mean_size": 30.8}, "B2GP-PLYP-D3(BJ) against ωB97M-V": {"on_each_member's_sign": {"agree": 2, "disagree": 0, "too_close_to_tell": 1}, "on_each_pair's_order": {"agree": 3, "disagree": 0}, "mean_difference": 0.0, "mean_absolute_difference_as_percent_of_the_mean_size": 55.9, "mean_absolute_difference_in_changes_between_members_as_percent_of_their_mean_size": 84.6}, "CCSD(T) against ωB97M-V": {"on_each_member's_sign": {"agree": 2, "disagree": 0, "too_close_to_tell": 1}, "on_each_pair's_order": {"agree": 2, "disagree": 0, "too_close_to_tell": 1}, "mean_difference": 0.0433, "mean_absolute_difference_as_percent_of_the_mean_size": 27.4, "mean_absolute_difference_in_changes_between_members_as_percent_of_their_mean_size": 38.5}}}, {"quantity": "the peak of the total cross section for ionisation by electrons, in Å²", "methods_and_checks": ["The binary-encounter-Bethe (BEB) model, on PySCF's Hartree–Fock orbitals with its threshold moved to DFT's ionisation energy, or on G₀W₀'s levels from ωB97X-D3(BJ). Both have core potentials beyond Ne. On 1 measured peak cross section of a transition metal's compound, BEB on Hartree–Fock's levels is off by 0.30 Å² (2.0%), but that is too few to judge."], "members": [{"member": "CoCp(PH3)", "BEB on Hartree–Fock's levels": 18.7, "BEB on G₀W₀'s levels": 21.9}, {"member": "RhCp(PH3)", "note": "The singlet of RhCp(PH3) lies too close to its triplet to be sure of its spin.", "BEB on Hartree–Fock's levels": 21.5, "BEB on G₀W₀'s levels": 25.8}, {"member": "IrCp(PH3)", "BEB on Hartree–Fock's levels": 22.2, "BEB on G₀W₀'s levels": 26.5}, {"member": "CuCp(PH3)", "BEB on Hartree–Fock's levels": 17.2, "BEB on G₀W₀'s levels": 20.8}], "agreement": {"BEB on G₀W₀'s levels against BEB on Hartree–Fock's levels": {"on_each_member's_sign": {"agree": 4, "disagree": 0}, "on_each_pair's_order": {"agree": 6, "disagree": 0}, "mean_difference": 3.85, "mean_absolute_difference_as_percent_of_the_mean_size": 19.3, "mean_absolute_difference_in_changes_between_members_as_percent_of_their_mean_size": 22.5}}}, {"quantity": "the mean static electronic polarisability, in Å³", "methods_and_checks": ["ωB97M-V without its VV10 term, in PySCF, with all electrons in x2c-TZVPPall and diffuse functions. The polarisability is the electronic part alone, from the dipole in small static fields. The check that follows covers only the members that are marked as within it. On 16 measured polarisabilities (of hydrides, halides, three metallocenes and OsO4), ωB97M-V is off by a mean of 0.31 Å³ (3.6%), which passes the limit of 6% that was set beforehand, as do its trends."], "members": [{"member": "CoCp(PH3)", "ωB97M-V": 16.5}, {"member": "RhCp(PH3)", "note": "The singlet of RhCp(PH3) lies too close to its triplet to be sure of its spin.", "ωB97M-V": 18.1}, {"member": "IrCp(PH3)", "ωB97M-V": 18.3}, {"member": "CuCp(PH3)", "ωB97M-V": 16.0}]}]}